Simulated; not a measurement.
{"formula": "AgInSe2", "space_group": "P3m1", "property": "plasma frequency and Fermi velocity", "method": {"name": "r²SCAN+rVV10", "program": "The DFT code and BoltzTraP2 26.3.1", "known_error": "In our tests on 28 metals, its plasma frequencies missed the measured ones by 13% in the median and were mostly too high, most of all in the magnets Fe and FeSn, at 1.7 and 2.6 times the measured."}, "notes": ["BoltzTraP2 interpolated the bands from 11689 irreducible k-points. The sums over the Fermi surface are at 300 K, without spin–orbit coupling. The plasma frequency is Drude's, unscreened. All electrons are taken to have one mean free path λ, which isn't calculated. Correlations that make electrons heavier are left out.", "The remaining notes are on the crystal's structure and ground state.", "r²SCAN+rVV10 puts Cu's and Ag's filled d levels too high, so such a compound's gap is typically 0.6 to 1.1 eV too narrow, and can close."], "caution": "Some of these results are doubtful; see the notes after them.", "values": {"plasma_frequency_eV": 1.13, "rms_fermi_velocity_1e5_m_per_s": 2.61, "resistivity_times_mean_free_path_1e-16_ohm_m2": 115, "lowest_plasma_frequency_eV": 0.8, "highest_plasma_frequency_eV": 1.26, "resistivity_times_mean_free_path_along_best_axis_1e-16_ohm_m2": 91.6, "resistivity_times_mean_free_path_along_worst_axis_1e-16_ohm_m2": 240}, "structure": {"cell": {"a": 4.288, "c": 7.001}, "sites": [["Ag", "1a", 0, 0, 0], ["In", "1b", "1/3", "2/3", 0.4533], ["Se", "1a", 0, 0, 0.6114], ["Se", "1b", "1/3", "2/3", 0.0952]], "relaxed_in": "r²SCAN+rVV10", "starting_structure": "a calculated one from the Alexandria database"}, "ground_state": {"method": "r²SCAN+rVV10", "program": "dft", "energy_above_hull_meV_per_atom": 94, "magnetic_order": "none"}, "notes_on_the_results": {"notes": ["The plasma frequency is 1.26 eV in the ab plane and 0.80 along c, with a root mean square of 1.13. On their own k-mesh, these sums have 0.20 states per eV and atom at the Fermi level.", "The resistivity times λ is 91.6 × 10⁻¹⁶ Ω m² in the ab plane and 240 along c, with a harmonic mean of 115.", "In this method it has few carriers, whose number rests on a slight overlap of the bands, so these figures are only rough.", "The remaining notes are on the crystal's structure and ground state.", "The crystal lies 94 meV per atom above another structure of this formula, a measured one (COD 1509409) in space group I-42d."]}, "run_times": {"this_property": ["r²SCAN+rVV10 single point with band energies, 2 runs (4 atoms, 450 k-points): 23 s (bands at 238 k-points) and 26 s (bands at 94 k-points) on 4 vCPUs (AMD EPYC).", "r²SCAN+rVV10 single point with band energies, 14 runs (4 atoms, 450 k-points): from 6 s (bands at 320 k-points) to 32 s (bands at 2,338 k-points) on 16 vCPUs (AMD EPYC), summing to 4.9 min.", "BoltzTraP2, band interpolation and Boltzmann transport, 4 runs (4 atoms, 3 bands): from 3 s (94 irreducible k-points) to 16 s (1,585 irreducible k-points) on 4 vCPUs (AMD EPYC), summing to 28 s.", "BoltzTraP2, band interpolation and Boltzmann transport, 2 runs (4 atoms, 3 bands): 81 s (4,312 irreducible k-points) and 12 min (11,689 irreducible k-points) on 32 vCPUs (AMD EPYC).", "Together these used 8.2 vCPU-hours."]}}